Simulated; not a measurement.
{"step": "Al(N(CH3)2)3Cl* → Al(N(CH3)2)3* + Cl*", "face": "η₂-CuAl(001)", "about": "Part of a network of reactions for the thermal atomic layer deposition of CuAl on itself. The slab was cut from the crystal at rev-vdW-DF2's lattice (a = 12.064, b = 4.085, c = 6.914 Å), and is 11.3 Å thick, with its lowest 70% of atoms held and Al and Cu outermost. That cell is monoclinic, with β = 124.9°. In rev-vdW-DF2 it had the lowest surface energy of 43 endings of 6 low-index faces that aren't polar, each in its smallest cell, at chemical potentials midway between those of the film's equilibria with its two neighbouring solids. In rev-vdW-DF2's tests of this slab with Cl, CO and an adatom, a finer k-mesh than the energies' moved an energy of adsorption by up to 0.02 eV (1.6%), a wider cell (where the site was the same) by 0.01 eV (1.1%), and more held layers by 0.05 eV (3.6%), where the percentages are of those energies' mean size. The film is taken to be this form of the crystal, though it may grow in another, or be amorphous.", "method": "Plane-wave PAW DFT in our DFT code. rev-vdW-DF2 made the structures and vibrations, from starts that learned potentials proposed, and r²SCAN+rVV10, optB88-vdW and RPBE are single points on those structures. optB88-vdW is close kin to rev-vdW-DF2, so their agreement shows little, and RPBE has no dispersion, so it binds large fragments too weakly. A star marks what is adsorbed. Each fragment is alone in its cell on a clean face, where a film that grows is crowded and rough. Energies are electronic, with no zero-point energy unless they say so. The slab is Al72Cu66, with its lowest 96 atoms held, in a cell of 1.48 nm² by 30 Å, with a dipole correction. Its k-mesh is 2×2 shifted for structures and 3×3 shifted for energies, which are extrapolated from a Gaussian smearing of 0.2 eV. Each energy had a search for lower electronic states. rev-vdW-DF2's also tested for a magnet, and the other methods have spin only where it found one. Wavenumbers are with the slab held still, so by the reduced mass the stretch of a bond to one of its atoms is too low, by up to about half where that atom is much the lighter. Reactants and products are each at their lowest found, and apart, from runs that aren't among those timed here. For a metal complex that any cycle doses, a whole silane, H2, O2, O3 and N2O, that is only among the forms in which it lands from the gas. Atoms count as bonded within 1.22 times the sum of their covalent radii plus 0.1 Å, and hollows of different stacking aren't told apart.", "search": "The learned potential PET-MAD began 18 scans and 40 guesses with the bonds half made, and refined the lowest, which it also tried at 24 other places. Another learned potential climbed from 32 copies of the lowest tops. DFT tried 4 of the lowest paths, and a lower one may exist. Moves between sites and conformers are taken to be faster than the step. One calculator jumped between all these structures, which is the likely cause of any warning on its trajectory's energy.", "known_errors": ["Against 15 barriers of small molecules on Ru, Rh, Ir and NiAl, derived from measurements (three are those of functionals that match molecular beams, one of them RPBE), the mean absolute error was 0.41 eV (46% of the mean size) in rev-vdW-DF2, 0.50 (55%) in r²SCAN+rVV10, 0.35 (39%) in optB88-vdW and 0.16 (18%) in RPBE. On average rev-vdW-DF2 put the 7 from the gas 0.56 eV (77%) too low, the 5 splittings on the surface 0.29 eV (31%) too low and the 3 recombinations 0.28 eV (22%) too high. In rev-vdW-DF2, 29 differences between them of over 0.2 eV (0.87 on average) were 58% off, and 86% had the right sign. So rev-vdW-DF2 missed our pass mark (0.2 eV and 25%, with differences under 50% off and 85% right in sign). RPBE met it. Trends between faces are barely tested. No measured case had a halogen, a precursor or a large ligand, or was on Mo or a silicide.", "In all 26 whole reactions that were checked against tabulated enthalpies (of metal halides, carbonyls and RuO₄), all four methods put the way from the gaseous precursor to the film too far uphill, by a mean 1.6 to 1.9 eV a molecule (47% to 57% of the mean size). Their spread doesn't show this error, and how it's shared among the steps is unknown.", "A random 162 steps were searched again on PET-MAD alone, about three times as hard and from another seed. In rev-vdW-DF2 its top was over 0.1 eV lower (about 14% of a typical barrier) in 24, and that much higher in 11. Only 10 of the lower ones were converged saddles that lead to the products, and those were at most 0.5 eV lower.", "As a test of the program alone, VASP made r²SCAN+rVV10 single points on the same structures for 1099 steps of smaller fragments without spin. Its barriers differed from our DFT code's by a mean 0.004 eV (0.6% of their mean size), and by at most 0.03."], "outcome": "The top is a saddle that was converged on DFT's forces, with a negative curvature along its mode. DFT relaxations from its two sides gave the structures before and after it. Those could stop at 0.05 eV/Å, so either may be a shelf and no true minimum.", "top_above_the_reactants_eV": {"rev-vdW-DF2": 1.11, "r²SCAN+rVV10": 1.29, "optB88-vdW": 1.12, "RPBE": 0.8, "range": "0.49 eV, 45% of their mean size (0.18 eV without RPBE)"}, "reaction_energy_eV": {"rev-vdW-DF2": 0.25, "r²SCAN+rVV10": 0.38, "optB88-vdW": 0.25, "RPBE": -0.23, "range": "0.61 eV, 220% of their mean size (0.13 eV without RPBE)", "signs": "differ, but only by RPBE's"}, "rates": {"about": "By transition-state theory, at kT/h over the highest in free energy of the top and the two sides, with no tunnelling, diffusion or count of equivalent paths. Where two fragments meet, a constant is per site, and is to be multiplied by both coverages. The adsorbate's atoms vibrate harmonically on a rigid slab, with imaginary modes and those under 50 cm⁻¹ raised to that, which understates the entropy of what is loosely bound.", "°C": [200, 300, 400], "forward": {"rev-vdW-DF2_zero_point_change_to_the_top_eV": -0.07, "rev-vdW-DF2_prefactor_over_the_top_at_300_°C_per_s": "4.4e+13", "log10_rate_constant_per_s": {"rev-vdW-DF2": [2.5, 4.5, 5.9], "r²SCAN+rVV10": [0.6, 3.0, 4.6], "optB88-vdW": [2.4, 4.5, 5.9], "RPBE": [5.8, 7.3, 8.3], "range": [5.2, 4.3, 3.7], "range_without_RPBE": [1.9, 1.5, 1.3]}}, "backward": {"rev-vdW-DF2_zero_point_change_to_the_top_eV": 0.04, "rev-vdW-DF2_prefactor_over_the_top_at_300_°C_per_s": "2.9e+11", "log10_rate_constant_per_s": {"rev-vdW-DF2": [1.9, 3.5, 4.7], "r²SCAN+rVV10": [1.4, 3.2, 4.4], "optB88-vdW": [1.7, 3.4, 4.6], "RPBE": [0.1, 2.0, 3.4], "range": [1.8, 1.5, 1.3], "range_without_RPBE": [0.5, 0.3, 0.3]}}}, "in_rev-vdW-DF2": {"apart": {"Al(N(CH3)2)3Cl*": "N to 1 Al (×3)", "Al(N(CH3)2)3*": "Al to 2 Al and 1 Cu; N to 1 Al (×2)", "Cl*": "Cl to 1 Al"}, "along_the_path": {"before": {"eV_against_the_top_on_the_structures_mesh": -0.46, "parting_Al1–Cl29_Å": 2.18, "bonded": "N to 1 Al (×2)"}, "top": {"eV_against_the_top_on_the_structures_mesh": 0.0, "parting_Al1–Cl29_Å": 2.46, "bonded": "Al to 2 Al; N to 1 Al (×2); Cl to 1 Al"}, "after": {"eV_against_the_top_on_the_structures_mesh": -0.85, "parting_Al1–Cl29_Å": 4.79, "bonded": "Al to 2 Al and 1 Cu; N to 1 Al (×2); Cl to 2 Al"}}, "at_the_top": {"bonds_to_the_slab_Å": {"Al1–Al(s)": [3.08, 3.17], "N15–Al(s)": [2.03], "N24–Al(s)": [2.02], "Cl29–Al(s)": [2.45]}, "own_bonds_Å": {"Al1–N6": 1.83, "C2–N6": 1.45, "N6–C7": 1.46, "Al1–N15": 2.02, "C11–N15": 1.49, "N15–C16": 1.49, "Al1–N24": 1.97, "C20–N24": 1.49, "N24–C25": 1.49, "Al1–Cl29": 2.46}, "bader_charge_e": -1.1, "bader_charges_e": {"Al1": 2.33, "C2": 0.36, "N6": -1.38, "C7": 0.34, "C11": 0.26, "N15": -1.47, "C16": 0.27, "C20": 0.28, "N24": -1.49, "C25": 0.27, "Cl29": -0.86}, "work_function_eV": {"clean": 4.1, "with_it": 3.61}, "largest_move_of_a_slab_atom_Å": 0.38, "wavenumbers_cm-1": "50i 61 66 72 87 91 105 124 144 148 172 182 195 212 213 229 235 237 239 250 259 280 293 322 342 366 382 392 469 478 492 526 605 854 877 967 997 1002 1052 1068 1074 1079 1082 1084 1125 1127 1136 1139 1190 1194 1249 1375 1378 1391 1404 1407 1413 1422 1424 1426 1430 1433 1439 1444 1447 1449 1453 1460 1471 2843 2854 2859 2876 2890 2891 2904 2906 2953 2964 2972 2985 2998 3000 3003 3021 3048 3067", "structure_Å": "Al1 0.00 0.00 2.76; C2 -1.03 -0.23 5.54; H3 -0.89 0.51 6.35; H4 -1.07 -1.23 6.03; H5 -2.01 -0.05 5.09; N6 0.05 -0.17 4.57; C7 1.30 -0.43 5.29; H8 1.47 0.34 6.07; H9 2.17 -0.45 4.63; H10 1.26 -1.41 5.81; C11 -2.62 -1.12 2.60; H12 -2.61 -1.32 3.68; H13 -2.10 -1.94 2.08; H14 -3.67 -1.10 2.26; N15 -1.96 0.17 2.26; C16 -2.73 1.28 2.89; H17 -3.80 1.17 2.62; H18 -2.40 2.25 2.50; H19 -2.66 1.29 3.99; C20 2.48 1.48 2.68; H21 2.52 1.51 3.78; H22 2.96 0.56 2.33; H23 3.05 2.34 2.29; N24 1.08 1.56 2.20; C25 0.50 2.79 2.80; H26 0.46 2.70 3.90; H27 1.13 3.66 2.54; H28 -0.50 2.99 2.40; Cl29 1.66 -1.78 2.42; Al(s) 0.84 1.49 0.19; Al(s) -1.89 0.51 0.26; Al(s) 2.07 -2.34 0.07"}}, "notes": ["Whatever has over nine atoms other than H is in a wider cell than the rest. Each energy is taken against its own cell's clean slab."], "run_times": ["a search for a fragment's poses with the learned potential PET-MAD (167 atoms): 1,520 s on 16 vCPUs (AMD EPYC).", "a search for a step's saddles with the learned potential PET-MAD (167 atoms): 4,317 s on 16 vCPUs (Intel Xeon).", "rev-vdW-DF2 search for a saddle and its ends in our DFT code, with the learned potential PET-MAD choosing the steps, 2 runs (167 atoms): 2,244 to 6,015 s each on 16 vCPUs (Intel Xeon).", "rev-vdW-DF2 relaxation of a slab in our DFT code (138 atoms): 83 s on 16 vCPUs (AMD EPYC).", "rev-vdW-DF2 single point on a slab in our DFT code, with a search for lower electronic states, 2 runs (138 atoms): 58 to 892 s each on 16 vCPUs (AMD EPYC, Intel Xeon).", "r²SCAN+rVV10 single point on a slab in our DFT code, with a search for lower electronic states, 2 runs (138 to 167 atoms): 311 to 1,281 s each on 16 vCPUs (AMD EPYC, Intel Xeon).", "optB88-vdW single point on a slab in our DFT code, with a search for lower electronic states, 2 runs (138 to 167 atoms): 152 to 238 s each on 16 vCPUs (Intel Xeon).", "RPBE single point on a slab in our DFT code, with a search for lower electronic states, 2 runs (138 to 167 atoms): 110 to 166 s each on 16 vCPUs (Intel Xeon).", "searches for saddles and their ends with a learned potential, and not DFT (167 atoms): 35 s on one shared H100.", "a run of our DFT code that needed more memory (167 atoms): 2,015 s on 16 vCPUs (Intel Xeon).", "rev-vdW-DF2 single point on a slab in our DFT code, with a search for lower electronic states (167 atoms): 1,156 s on 32 vCPUs (Intel Xeon).", "rev-vdW-DF2 force constants of an adsorbate by finite differences in our DFT code, 5 runs (167 atoms): 1,145 to 2,341 s each on 16 vCPUs (AMD EPYC, Intel Xeon)."]}